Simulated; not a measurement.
{"material": "amorphous As₂₈In₁₂Se₆₀", "nominal_atomic_percent": {"As": 28.0, "In": 12.0, "Se": 60.0}, "how_its_cells_were_made": "A learned potential (a NEP) cooled 6 melts of about 100 atoms (starting temperature 1200 K) at 0.7 K/ps, under 0.3 GPa, and another, PET-MAD, annealed them. VASP, in r²SCAN+rVV10 without spin, then relaxed each glass's atoms and volume at 0 K. The melts were cooled under a load, which was chosen to bring six trial glasses near their measured densities. So fast a quench leaves more disorder than a real glass has, and the composition may really crystallise or unmix.", "cell": "Number 6 of 6. One cell's values scatter about the glass's.", "atoms_in_the_cell": {"As": 28, "In": 12, "Se": 60}, "structure": {"method": "A learned potential's quench, last relaxed in r²SCAN+rVV10 by our DFT code.", "cubic_cell_side_angstrom": 14.122, "positions_angstrom": {"As": [[12.92, 10.94, 3.63], [1.89, 7.82, 2.5], [10.9, 3.7, 13.1], [6.38, 3.63, 8.21], [2.47, 9.54, 13.75], [6.81, 12.54, 4.2], [13.79, 2.39, 0.92], [1.48, 3.65, 8.15], [12.79, 9.62, 13.12], [0.12, 4.82, 0.31], [6.76, 7.78, 6.7], [4.95, 1.23, 2.99], [0.33, 11.99, 5.42], [4.86, 11.11, 11.7], [3.55, 4.65, 1.91], [13.08, 1.71, 10.0], [6.63, 7.3, 2.61], [1.43, 6.78, 10.16], [11.55, 7.36, 4.24], [2.21, 13.94, 9.06], [10.91, 12.5, 6.74], [12.73, 12.76, 11.65], [3.33, 3.22, 13.92], [6.3, 2.13, 13.65], [8.08, 5.52, 11.71], [9.69, 10.05, 1.51], [12.4, 10.0, 9.87], [11.9, 3.63, 3.83]], "In": [[9.34, 8.4, 9.2], [3.2, 6.72, 6.95], [3.67, 10.2, 4.35], [13.6, 6.68, 6.95], [7.56, 8.96, 12.88], [9.71, 0.94, 11.4], [6.91, 4.33, 4.71], [5.29, 7.66, 10.13], [10.54, 0.08, 3.21], [7.43, 12.82, 13.33], [5.51, 0.57, 10.45], [8.06, 1.05, 6.26]], "Se": [[6.64, 10.03, 10.47], [6.04, 6.67, 12.54], [4.22, 13.86, 4.76], [1.84, 1.47, 0.51], [7.81, 12.56, 6.35], [6.23, 10.23, 3.96], [0.05, 3.0, 3.22], [9.55, 7.53, 11.73], [3.23, 9.32, 11.36], [8.82, 4.72, 13.86], [12.49, 5.54, 12.9], [10.93, 10.85, 4.99], [2.32, 11.11, 6.38], [3.03, 1.77, 10.05], [8.46, 12.76, 2.46], [11.75, 5.63, 2.51], [3.61, 7.71, 0.68], [11.19, 6.01, 6.19], [9.55, 10.98, 13.39], [5.85, 1.32, 7.77], [13.85, 2.02, 7.72], [14.01, 11.63, 13.41], [11.96, 7.84, 9.13], [0.58, 0.01, 11.16], [6.34, 2.97, 11.42], [5.03, 0.11, 13.21], [11.87, 9.04, 1.2], [4.15, 12.6, 9.29], [3.47, 2.99, 3.63], [8.26, 6.42, 4.11], [11.38, 0.22, 9.32], [3.59, 7.54, 4.3], [4.72, 8.82, 7.62], [11.67, 0.22, 13.07], [7.35, 6.52, 8.72], [12.69, 13.01, 2.41], [2.4, 0.77, 5.88], [8.5, 3.62, 6.99], [5.83, 10.67, 14.02], [1.25, 8.25, 8.23], [13.78, 8.13, 4.73], [1.76, 4.49, 12.68], [7.86, 13.31, 10.69], [8.5, 1.06, 13.95], [8.48, 9.38, 6.96], [8.52, 7.85, 1.07], [0.52, 8.12, 13.6], [14.03, 5.0, 9.42], [4.93, 4.5, 6.41], [5.99, 4.95, 1.9], [10.29, 10.85, 10.01], [0.62, 0.1, 4.47], [10.51, 2.5, 2.22], [1.81, 10.26, 2.47], [1.32, 4.93, 6.03], [10.32, 3.47, 10.79], [7.22, 1.91, 3.79], [10.83, 0.64, 5.76], [3.49, 5.66, 9.57], [13.27, 12.34, 7.44]]}}, "density": {"method": "The volume that VASP's r²SCAN+rVV10 gave after the learned potential's quench.", "known_error": "It was about 4% under the measured density in 32 chalcogenide glasses and films.", "g_per_cm3": 4.84}, "thermal_conductivity": {"method": "Calculated by the harmonic theory of Allen and Feldman, in r²SCAN+rVV10 without spin, by our plane-wave PAW DFT code. That relaxed the cell's atoms again at its volume, to 0.003 eV/Å, and found its force constants by perturbation theory, at 300 eV and Γ. They were interpolated to 4×4×4 wavevectors, with the long-ranged forces of the Born charges. A mode's diffusivity sums its couplings to the others by the heat flux, and we gave that sum's delta function a Gaussian's standard deviation of 0.4 meV, which is four spacings of the lower half of the modes. The modes have Bose–Einstein statistics, and the structure is frozen at every temperature. Anharmonicity, the long free paths of sound waves, any electrons' heat and a film's interfaces are left out.", "known_error": "It usually reads low, and it failed its check on changes. For about 35 chalcogenide glasses and films at room temperature, it gave a median of about 0.75 of the measured value, and 0.6 to 1.15 for eight in ten. Most bulk selenides read about 0.7, as did Ge₂Sb₂Te₅, the best-measured film, while one laboratory's films and two Te-rich glasses mostly read high. It followed the changes among bulk Ge–Ga–Se glasses, but among like tellurides it did worse than assuming none. Other temperatures are unchecked, and many such glasses soften or crystallise below 600 K.", "at_300_k_w_per_m_k": 0.181, "along_x_y_and_z_at_300_k_w_per_m_k": [0.204, 0.195, 0.143], "by_temperature_w_per_m_k": {"100 K": 0.159, "150 K": 0.171, "200 K": 0.177, "250 K": 0.179, "300 K": 0.181, "400 K": 0.182, "500 K": 0.183, "600 K": 0.183}}, "dielectric_response": {"method": "Perturbation theory in r²SCAN+rVV10 by our DFT code, on one shifted k-point, with the ions' part from the harmonic modes at Γ. One soft mode can dominate that part in a cell.", "known_error": "These weren't checked against measurements, and defect levels in a quenched cell's gap can inflate them. In 99 chalcogenide cells the electronic constant was a median 6% above that of a method in VASP, and the static one 9%. In this cell, the program warned that the k-points may be too few for this response.", "electronic_dielectric_constant": 9.41, "static_dielectric_constant": 17.7, "mean_born_charges_e": {"As": 2.03, "In": 3.28, "Se": -1.6}}, "run_times": ["r²SCAN+rVV10 relaxation, perturbation theory with a field and Allen–Feldman sums in our DFT code (100 atoms): 1,061 s on 16 vCPUs (AMD EPYC)."]}